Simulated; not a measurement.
{"formula": "NiCoTeO6", "space_group": "P4_2nm", "property": "band gap and magnetic moments under pressure", "method": {"name": "r²SCAN+U (U = 2.4 eV on Ni and 2.3 eV on Co), from cells of slightly less and more volume with the shape and atoms relaxed, at 0 K", "program": "dft", "known_error": "In our tests of r²SCAN on nine mostly stiff crystals without moments, the gap's dE/d ln V was on average 1.0 eV from the measured one and its dE/dP 7 meV per GPa, though a soft crystal's error per GPa can be many times that, and those tests say nothing of a magnet's slopes."}, "notes": ["The slopes leave out spin–orbit coupling, which can change them.", "The remaining notes are on the crystal's structure and ground state.", "In our tests on oxides, the gap in r²SCAN with a U missed measured ones by 0.5 eV on average, and was about as often too wide as too narrow.", "r²SCAN+U can choose the wrong magnetic order, or give one to a crystal that really has none."], "values": {"gap_slope_with_pressure_meV_per_GPa": null, "gap_slope_with_log_volume_eV": null, "least_direct_gap_slope_with_log_volume_eV": null, "log_moment_slope_with_log_volume": 1.31, "hydrostatic_bulk_modulus_GPa": 194}, "structure": {"cell": {"a": 4.483, "c": 8.998}, "sites": [["Ni", "2a", 0, 0, 0], ["Co", "2a", 0, 0, 0.3334], ["Te", "2a", 0, 0, 0.6674], ["O", "4c", 0.189, 0.189, 0.4979], ["O", "4c", 0.1956, 0.1956, 0.1712], ["O", "4c", 0.202, 0.202, 0.8305]], "relaxed_in": "r²SCAN+U (U = 2.4 eV on Ni and 2.3 eV on Co)", "starting_structure": "a calculated one from the Alexandria database"}, "ground_state": {"method": "r²SCAN+U", "program": "dft", "energy_above_hull_meV_per_atom": 48, "band_gap_eV": 0.09, "band_gap_with_spin_orbit_eV": 0.09, "magnetic_order": "ferromagnetic"}, "notes_on_the_results": {"notes": ["With 1% less and more volume (steps of 0.01 in ln V), and the shape and atoms relaxed, in the same magnetic order, the pressure changes by +2.00 and −1.87 GPa, which is a bulk modulus of 194 GPa. Each 1% of volume changes a by 0.40% and c by 0.21%.", "The r²SCAN+U gap falls under 0.05 eV, which counts as none, when stretched, so no slope is given. From the squeezed cell to the stretched one, the conduction bands begin 0.118, 0.084 and 0.047 eV above the top of the valence bands.", "The integral of the spin density's size, which is 0.41 μB per atom, changes by −1.24% when squeezed and by +1.38% when stretched, so d ln m/d ln V is 1.31. The net moment doesn't change."]}, "run_times": {"this_property": ["r²SCAN+U relaxation in a fixed cell, 5 runs (18 atoms, 486 k-points, spin-polarised): from 36 s (2 steps) to 62 s (5 steps) on 16 vCPUs (AMD EPYC), summing to 4.4 min.", "r²SCAN+U single point with band energies, 3 runs (18 atoms, 486 k-points, spin-polarised): from 31 s (bands at 74 k-points) to 47 s (bands at 128 k-points) on 16 vCPUs (AMD EPYC), summing to 2.0 min.", "Together these used 1.7 vCPU-hours."]}}